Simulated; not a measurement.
{"material": "amorphous SiO₂/largely crystalline HfO₂ with an oxide layer of V", "family": "dipole layers between amorphous silica and largely crystalline hafnia", "design": {"dopant": "V", "codopant": null, "share": 50}, "added_cations_1e14_per_cm2": {"V": 7.26}, "method": "Learned potentials made this structure. NEP89 quenched the two films, and PET-MAD relaxed them, and then, with every mass set to 25 u, melted the middle of the stack at 5000 K, held it at 3200 K for 4.5 ps, cooled it to 1400 K in 9 ps and then to 100 K, and relaxed it. r²SCAN at 500 eV (PAW, Γ point, dipole correction) then relaxed it for up to 12 steps, towards 0.12 eV/Å. Atoms tagged 0 stayed where the potentials put them, and those tagged 2 moved as one body. The undoped stacks' and crystalline oxides' values were calculated beforehand in the DFT code, with the same PAW files. A threshold shift is the vacuum step of a blank, which is the same stack with a layer of HfO₂, less this stack's.", "check_against_measurements": "This method missed its check: for six elements, differences between mean shifts were 0.32 V off, where 0.25 was allowed and predicting no change gives 0.44. That supports a large change's direction, and not its size. The other quantities are unchecked. No measured shift was compared for V.", "limits": "There is no silicon channel, gate metal or fixed charge, and the layer was put at the interface by hand. The potentials have no explicit long-range electrostatics. PET-MAD's energies favour large dipoles more than r²SCAN's do, so it probably exaggerates differences between layers. The slab's free faces can set its gap. The melt's height is fixed by an assumed volume for each oxide, which the added thickness mostly repeats.", "note": "This is one small glass. Its step scatters from glass to glass by 0.6 to 1.2 V, depending on the layer, so only the mean of many is a prediction. A state's shares are as the DFT code divides it among the atoms, and another division would give other shares.", "zero_of_the_shifts": "The blank only adds HfO₂ to HfO₂, which should shift nothing, yet its vacuum step lies 0.26 ± 0.05 V from that of the stack with no layer, for an unknown cause. So the zero of these shifts is unsure by about that much, and those from the blank were mostly more negative than the measured ones.", "threshold_shift_of_all_cells_V": {"mean": -0.254, "standard_error": 0.067, "cells": 125, "mean_from_the_stack_with_no_layer": 0.003}, "r2SCAN": {"vacuum_step_hafnia_less_silica_eV": -1.588, "slab_gap_eV": 1.814, "highest_filled_state_shares": {"O": 0.93, "Si": 0.0, "Hf": 0.06, "V": 0.01}, "lowest_empty_state_shares": {"O": 0.25, "Si": 0.0, "Hf": 0.02, "V": 0.73}, "threshold_shift_V": -0.037, "largest_force_left_eV_per_angstrom": 2.317, "dopants": {"V": {"effective_coordination_number": 3.8, "oxygen_bond_angstrom": 1.714, "share_of_its_oxygens_on_Si": 0.14, "share_of_its_oxygens_on_Hf": 0.66}}, "Si_O_Si_bridges": 45, "oxygens_on_one_Si": 6, "O_O_bonds": 0}, "structure_from_the_learned_potentials": {"cell_angstrom": [10.5, 10.5, 30.0], "elements": "O Si O O O O O O O O O O O Si Si Si O O Si Si O O O O Si Si O Si Si O Si O Si O O O O Si O Si Si O O O Si O O O O O Si O O O O O O O Si O Si O Si O O Si Si Si Si O O O O Hf O O O Hf O O O Hf O O Hf O O Hf Hf O O Hf O O O O Hf O O O O Hf Hf O Hf O Hf Hf O Hf O O O Hf O O Hf O O Hf O O O Hf Hf O Hf O O O O Hf Hf O O Hf O O O O O Hf O O V O V O O O V V O O O V O O O O O O O V V O V O O O O O", "tags": "1001100011101111001100100000111001101100011111010110100111100001110011001211212221112211222111111221212222212112122211212211211122122112211122211111111111111111111111111111", "positions_angstrom": [[7.516, 9.258, 11.972], [8.002, 7.991, 6.137], [7.133, 3.147, 7.508], [7.906, 6.572, 9.601], [1.177, 6.486, 10.907], [8.863, 3.274, 5.6], [6.727, 7.056, 5.751], [1.797, 2.548, 8.587], [9.789, 7.93, 12.208], [4.945, 4.81, 12.811], [3.079, 4.722, 10.82], [3.029, 1.208, 6.673], [9.666, 0.143, 11.952], [6.184, 10.15, 11.902], [8.639, 4.093, 12.731], [2.482, 6.402, 14.16], [7.755, 9.486, 5.476], [6.931, 1.698, 5.252], [4.628, 4.557, 11.241], [3.633, 8.686, 12.44], [6.109, 5.636, 7.884], [7.339, 0.576, 7.612], [9.67, 5.274, 12.304], [2.779, 5.827, 8.489], [5.842, 5.8, 6.296], [6.678, 1.872, 8.379], [9.803, 2.257, 8.056], [6.895, 0.259, 6.053], [4.677, 9.084, 9.63], [1.0, 6.721, 13.596], [0.162, 6.576, 12.211], [10.271, 7.116, 8.268], [10.006, 3.238, 6.738], [2.384, 9.536, 13.045], [5.095, 3.026, 10.974], [5.298, 10.439, 6.055], [5.592, 5.55, 10.43], [6.585, 2.454, 11.24], [10.113, 4.796, 7.184], [2.876, 5.554, 6.889], [8.895, 7.682, 8.927], [7.209, 1.896, 9.866], [7.588, 3.676, 11.568], [5.619, 10.175, 10.373], [9.07, 9.2, 11.531], [2.355, 9.65, 15.802], [8.03, 8.326, 7.722], [0.623, 4.41, 9.623], [1.516, 6.285, 6.304], [5.017, 9.469, 12.803], [10.356, 1.588, 12.192], [4.183, 9.732, 8.221], [6.512, 1.209, 12.29], [0.881, 2.665, 6.088], [4.234, 6.1, 6.166], [9.22, 8.897, 9.941], [3.519, 7.222, 13.174], [3.588, 8.614, 10.786], [1.91, 5.393, 9.898], [3.01, 3.944, 6.696], [10.464, 6.344, 6.845], [6.355, 4.455, 5.481], [4.367, 0.51, 7.259], [7.604, 4.532, 13.929], [0.123, 2.094, 10.672], [6.305, 6.398, 9.288], [2.219, 2.569, 7.007], [7.271, 3.165, 5.896], [0.373, 2.82, 9.278], [5.564, 7.818, 9.211], [9.401, 7.14, 5.838], [5.075, 1.674, 8.161], [7.455, 9.98, 20.798], [9.273, 10.055, 24.321], [4.635, 8.086, 16.86], [5.944, 2.174, 19.205], [5.773, 8.592, 22.927], [0.622, 3.274, 19.635], [2.273, 0.815, 22.741], [2.274, 3.34, 22.929], [7.524, 0.849, 24.696], [4.379, 5.936, 17.33], [4.256, 2.326, 14.645], [2.28, 9.558, 18.491], [7.522, 7.473, 23.217], [4.021, 6.099, 24.688], [3.959, 9.959, 20.872], [3.963, 3.046, 19.121], [2.273, 10.057, 24.322], [4.024, 8.907, 24.748], [9.271, 0.809, 22.738], [5.679, 0.413, 20.63], [0.291, 3.941, 17.665], [5.604, 9.871, 18.722], [0.017, 9.166, 17.012], [7.491, 7.098, 21.096], [2.496, 0.558, 17.245], [4.023, 0.849, 24.692], [2.273, 8.59, 22.93], [0.426, 10.007, 20.673], [5.774, 6.066, 22.735], [2.222, 6.119, 20.483], [4.023, 2.224, 23.221], [9.273, 3.335, 22.932], [5.773, 4.808, 24.317], [7.52, 3.659, 24.747], [4.021, 7.476, 23.219], [2.734, 3.328, 15.398], [7.522, 8.907, 24.744], [1.79, 8.043, 17.131], [4.023, 2.045, 20.901], [0.524, 3.656, 24.747], [7.344, 1.936, 21.164], [5.774, 10.058, 24.321], [9.275, 8.586, 22.929], [0.52, 6.097, 24.697], [9.186, 0.443, 20.647], [4.008, 6.949, 21.08], [9.276, 6.059, 22.736], [2.192, 0.367, 20.646], [2.267, 6.064, 22.738], [4.024, 3.658, 24.747], [7.566, 8.682, 17.112], [9.389, 6.562, 20.559], [0.522, 7.47, 23.222], [0.23, 5.014, 20.478], [5.784, 6.117, 20.586], [8.937, 0.232, 18.54], [0.524, 8.906, 24.748], [7.522, 6.1, 24.688], [8.062, 3.031, 17.887], [2.273, 4.808, 24.32], [7.522, 2.222, 23.222], [0.767, 1.989, 21.153], [0.106, 9.886, 14.395], [0.523, 2.221, 23.221], [5.773, 3.341, 22.926], [9.213, 2.465, 19.847], [2.664, 6.713, 18.505], [2.455, 4.144, 19.995], [5.776, 0.815, 22.74], [9.273, 4.807, 24.321], [0.521, 0.847, 24.692], [5.268, 5.753, 15.429], [9.794, 5.309, 17.39], [5.541, 0.014, 15.392], [6.097, 5.584, 13.908], [1.202, 1.408, 13.095], [4.252, 1.557, 17.263], [2.523, 4.77, 14.134], [1.521, 0.016, 14.252], [7.345, 3.781, 16.601], [5.903, 7.014, 18.704], [8.898, 5.672, 18.766], [1.661, 1.642, 15.708], [5.948, 8.53, 17.819], [7.141, 4.465, 20.379], [3.328, 4.125, 17.106], [6.552, 6.983, 13.355], [6.862, 2.362, 15.65], [6.009, 4.413, 17.298], [2.115, 1.773, 18.901], [9.328, 8.19, 19.268], [9.102, 9.179, 17.938], [7.459, 2.962, 19.74], [0.248, 6.62, 17.014], [5.32, 1.52, 15.763], [2.686, 6.783, 15.747], [0.685, 7.352, 21.078], [9.483, 2.716, 13.0], [4.691, 4.921, 19.312], [8.561, 5.016, 16.176]]}, "structure_after_r2SCAN": {"cell_angstrom": [10.5, 10.5, 30.0], "elements": "O Si O O O O O O O O O O O Si Si Si O O Si Si O O O O Si Si O Si Si O Si O Si O O O O Si O Si Si O O O Si O O O O O Si O O O O O O O Si O Si O Si O O Si Si Si Si O O O O Hf O O O Hf O O O Hf O O Hf O O Hf Hf O O Hf O O O O Hf O O O O Hf Hf O Hf O Hf Hf O Hf O O O Hf O O Hf O O Hf O O O Hf Hf O Hf O O O O Hf Hf O O Hf O O O O O Hf O O V O V O O O V V O O O V O O O O O O O V V O V O O O O O", "tags": "1001100011101111001100100000111001101100011111010110100111100001110011001211212221112211222111111221212222212112122211212211211122122112211122211111111111111111111111111111", "positions_angstrom": [[7.637, 9.28, 12.025], [8.002, 7.991, 6.137], [7.133, 3.147, 7.508], [7.914, 6.567, 9.605], [1.228, 6.472, 10.847], [8.863, 3.274, 5.6], [6.727, 7.056, 5.751], [1.797, 2.548, 8.587], [9.848, 7.834, 12.219], [5.018, 4.702, 12.737], [3.088, 4.635, 10.782], [3.029, 1.208, 6.673], [9.894, 0.02, 12.026], [6.261, 10.085, 11.876], [8.825, 3.98, 12.71], [2.685, 6.316, 13.927], [7.755, 9.486, 5.476], [6.931, 1.698, 5.252], [4.644, 4.489, 11.169], [3.688, 8.612, 12.307], [6.109, 5.636, 7.884], [7.339, 0.576, 7.612], [9.78, 5.175, 12.205], [2.779, 5.827, 8.489], [5.842, 5.8, 6.296], [6.678, 1.872, 8.379], [9.803, 2.257, 8.056], [6.895, 0.259, 6.053], [4.73, 9.092, 9.59], [1.139, 6.565, 13.516], [0.248, 6.501, 12.17], [10.271, 7.116, 8.268], [10.006, 3.238, 6.738], [2.477, 9.426, 13.01], [5.145, 2.969, 10.904], [5.298, 10.439, 6.055], [5.604, 5.502, 10.393], [6.622, 2.403, 11.24], [10.113, 4.796, 7.184], [2.876, 5.554, 6.889], [8.895, 7.682, 8.927], [7.264, 1.9, 9.856], [7.616, 3.602, 11.69], [5.746, 10.125, 10.33], [9.179, 9.144, 11.564], [2.984, 9.568, 15.586], [8.03, 8.326, 7.722], [0.617, 4.376, 9.636], [1.516, 6.285, 6.304], [5.091, 9.345, 12.715], [10.564, 1.487, 12.179], [4.183, 9.732, 8.221], [6.519, 1.159, 12.29], [0.881, 2.665, 6.088], [4.234, 6.1, 6.166], [9.254, 8.871, 9.963], [3.587, 7.043, 12.753], [3.58, 8.699, 10.675], [1.926, 5.347, 9.871], [3.01, 3.944, 6.696], [10.464, 6.344, 6.845], [6.355, 4.455, 5.481], [4.367, 0.51, 7.259], [7.907, 4.472, 13.998], [0.184, 1.997, 10.642], [6.321, 6.386, 9.282], [2.219, 2.569, 7.007], [7.271, 3.165, 5.896], [0.373, 2.788, 9.274], [5.575, 7.796, 9.198], [9.401, 7.14, 5.838], [5.075, 1.674, 8.161], [8.443, 9.805, 20.33], [10.309, 9.831, 23.963], [5.449, 8.026, 16.59], [7.056, 2.097, 18.897], [6.809, 8.367, 22.57], [1.753, 3.023, 19.245], [3.309, 0.59, 22.383], [3.31, 3.116, 22.571], [8.56, 0.624, 24.339], [5.353, 5.889, 17.204], [4.913, 2.793, 14.632], [3.254, 9.497, 18.204], [8.558, 7.249, 22.859], [5.057, 5.875, 24.331], [5.0, 9.791, 20.523], [5.047, 2.906, 18.832], [3.309, 9.832, 23.964], [5.06, 8.683, 24.391], [10.307, 0.585, 22.38], [6.696, 0.287, 20.286], [1.579, 3.564, 17.142], [6.369, 9.998, 18.262], [0.747, 8.644, 16.604], [8.545, 6.903, 20.763], [3.747, 0.332, 16.847], [5.059, 0.625, 24.334], [3.309, 8.365, 22.572], [1.411, 9.799, 20.331], [6.81, 5.841, 22.378], [3.209, 5.926, 20.186], [5.059, 2.0, 22.864], [10.309, 3.11, 22.575], [6.809, 4.584, 23.96], [8.556, 3.435, 24.39], [5.058, 7.251, 22.861], [3.182, 3.426, 15.56], [8.558, 8.683, 24.386], [2.635, 7.944, 16.883], [5.137, 1.889, 20.599], [1.56, 3.432, 24.39], [8.498, 1.768, 20.784], [6.81, 9.834, 23.963], [10.311, 8.362, 22.572], [1.556, 5.873, 24.34], [10.184, 0.277, 20.26], [5.034, 6.706, 20.75], [10.312, 5.834, 22.379], [3.192, 0.124, 20.231], [3.303, 5.839, 22.381], [5.06, 3.434, 24.389], [8.332, 8.591, 16.778], [10.384, 6.232, 20.176], [1.558, 7.245, 22.865], [1.3, 4.74, 20.114], [6.847, 5.971, 20.268], [10.027, -0.058, 18.18], [1.56, 8.682, 24.391], [8.558, 5.876, 24.331], [8.948, 3.062, 17.439], [3.309, 4.583, 23.963], [8.558, 1.997, 22.865], [1.805, 1.779, 20.769], [0.51, 10.149, 14.634], [1.559, 1.997, 22.864], [6.809, 3.117, 22.569], [10.302, 2.274, 19.31], [3.655, 6.61, 18.254], [3.556, 3.989, 19.694], [6.812, 0.591, 22.382], [10.309, 4.582, 23.963], [1.557, 0.622, 24.335], [5.594, 5.771, 15.17], [10.908, 4.902, 16.97], [5.482, 0.115, 15.246], [6.308, 5.44, 13.678], [1.472, 1.39, 12.997], [5.26, 1.835, 17.057], [2.716, 4.697, 14.2], [1.929, 0.098, 14.239], [8.357, 3.778, 16.017], [6.762, 7.11, 18.528], [10.015, 5.255, 18.344], [2.588, 1.498, 15.568], [6.745, 8.551, 17.527], [8.342, 4.345, 20.058], [4.292, 4.176, 17.024], [6.78, 6.77, 13.014], [7.679, 2.188, 15.395], [7.275, 4.84, 16.652], [3.243, 1.583, 18.558], [10.175, 7.827, 18.878], [9.925, 8.881, 17.597], [8.581, 2.858, 19.32], [1.339, 6.226, 16.818], [5.979, 1.739, 15.453], [3.208, 6.954, 15.313], [1.632, 7.111, 20.709], [9.654, 2.607, 12.972], [5.946, 4.73, 18.922], [9.922, 4.608, 15.545]]}, "run_times": ["melt and quench of 2 cells with the learned potential PET-MAD, 64 runs (172 atoms): 2,081 to 5,936 s each on 4 vCPUs (AMD EPYC, Intel Xeon).", "r²SCAN relaxation, 128 runs (172 atoms): 104 to 733 s each on 16 vCPUs (AMD EPYC, Intel Xeon).", "HSE06 single point, 4 runs (172 atoms): 557 to 805 s each on 16 vCPUs (AMD EPYC)."]}